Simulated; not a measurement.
{"formula": "Ba4ZrTi3O12", "space_group": "I4mm", "property": "electric field gradients and quadrupole couplings", "method": {"name": "r²SCAN", "program": "dft", "known_error": "In our tests on 74 crystals, 83 quadrupole couplings of various elements lay typically 10% from the measured ones, and within 25% four times in five, though small ones can be far off."}, "notes": ["The gradients are for atoms at rest. Vzz is the tensor's principal value of largest size. A coupling is the size of eQVzz/h, for the isotope's tabulated quadrupole moment Q (Stone, IAEA, INDC(NDS)-0833, 2021). A site's number counts its element's sites in the structure's order.", "The remaining notes are on the crystal's structure and ground state.", "The gap in r²SCAN is typically 20 to 30% too narrow, by our tests."], "structure": {"cell": {"a": 8.073, "c": 8.209}, "sites": [["Ba", "8c", 0.2493, 0.2493, 0], ["Zr", "2a", 0, 0, 0.2525], ["Ti", "2a", 0, 0, 0.7505], ["Ti", "4b", 0, 0.5, 0.2376], ["O", "2a", 0, 0, -0.0004], ["O", "2a", 0, 0, 0.5147], ["O", "4b", 0, 0.5, 0.0163], ["O", "8d", 0.2496, 0, 0.7561], ["O", "8d", 0.2585, 0, 0.2594]], "relaxed_in": "r²SCAN", "starting_structure": "an ordered model of a disordered alloy, made by putting other elements into a structure from the Materials Project or the Crystallography Open Database and relaxing it with the learned potential PET-OMat"}, "values": {"sites": {"Ba": {"Vzz_1e21_V_per_m2": 2.67, "asymmetry": 0.75, "isotope": "137Ba", "quadrupole_coupling_size_MHz": 15.2, "highest_NQR_line_MHz": 8.3}, "Zr": {"Vzz_1e21_V_per_m2": 2.35, "asymmetry": 0.0, "isotope": "91Zr", "quadrupole_coupling_size_MHz": 9.99, "highest_NQR_line_MHz": 3.0}, "Ti1": {"Vzz_1e21_V_per_m2": -1.31, "asymmetry": 0.0, "Vzz_axis": "along c (towards a neighbouring O)", "isotope": "49Ti", "quadrupole_coupling_size_MHz": 7.84, "highest_NQR_line_MHz": 1.68}, "Ti2": {"Vzz_1e21_V_per_m2": -3.44, "asymmetry": 0.08, "Vzz_axis": "at right angles to c (towards a neighbouring O)", "isotope": "49Ti", "quadrupole_coupling_size_MHz": 20.6, "highest_NQR_line_MHz": 4.4}, "O1": {"Vzz_1e21_V_per_m2": 1.08, "asymmetry": 0.0, "isotope": "17O", "quadrupole_coupling_size_MHz": 0.671, "highest_NQR_line_MHz": 0.201}, "O2": {"Vzz_1e21_V_per_m2": 1.27, "asymmetry": 0.0, "isotope": "17O", "quadrupole_coupling_size_MHz": 0.786, "highest_NQR_line_MHz": 0.236}, "O3": {"Vzz_1e21_V_per_m2": 1.58, "asymmetry": 0.04, "isotope": "17O", "quadrupole_coupling_size_MHz": 0.979, "highest_NQR_line_MHz": 0.294}, "O4": {"Vzz_1e21_V_per_m2": 3.18, "asymmetry": 0.14, "isotope": "17O", "quadrupole_coupling_size_MHz": 1.97, "highest_NQR_line_MHz": 0.589}, "O5": {"Vzz_1e21_V_per_m2": 0.85, "asymmetry": 0.23, "isotope": "17O", "quadrupole_coupling_size_MHz": 0.527, "highest_NQR_line_MHz": 0.157}}}, "ground_state": {"method": "r²SCAN", "program": "dft", "energy_above_hull_meV_per_atom": 7, "magnetic_order": "none"}, "run_times": {"this_property": ["r²SCAN single point with electric field gradients (20 atoms, 192 k-points): 16 s on 4 vCPUs (AMD EPYC)."]}}